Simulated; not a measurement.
{"title": "First ligand exchange, on hydroxylated anatase TiO₂(001), with 4.7 terminal OH per nm²: Ti(OtBu)₄ binds at O–H and loses OtBu as tBuOH", "sort": "first ligand exchange", "process": "Steps of this sort occur in a precursor's half-cycle of atomic layer deposition. These molecules and this surface are one of many combinations that were calculated for comparison, and need not be a working process.", "equation": "O–H* + Ti(OtBu)₄ → O–Ti(OtBu)₃* + tBuOH", "notation": "A star marks what is bound to the surface. OtBu is tert-butoxo.", "surface": "hydroxylated anatase TiO₂(001), with 4.7 terminal OH per nm²", "molecules": ["Ti(OtBu)₄, tetrakis(tert-butoxo)titanium", "tBuOH, tert-butanol"], "series": [{"series": "on several surfaces: Ti(OtBu)₄ binds at X–H and loses OtBu as tBuOH", "what_changes": "the surface", "here": "hydroxylated anatase TiO₂(001), with 4.7 terminal OH per nm²"}, {"series": "on hydroxylated anatase TiO₂(001), with 4.7 terminal OH per nm²: TiL₄ binds at O–H and loses L as HL", "what_changes": "the ligand L", "here": "OtBu"}, {"series": "on hydroxylated anatase TiO₂(001), with 4.7 terminal OH per nm²: Ti(OtBu)₄ loses one OtBu after another, the first as it arrives from the gas", "what_changes": "the number of ligands already lost", "here": 0}], "method": {"slab": "The slab was cut from the bulk crystal, with 4 trilayers, of which the lowest 2 are held. Split water has opened every third row of its Ti–O–Ti bridges, at places that were sought with the learned potential PET-MAD and ranked in r²SCAN+rVV10. Its back has the same ending, which is held too. The cell has r²SCAN+rVV10's own lattice constants. The spacing of the opened rows is this cell's, and the slab leaves out the real clean face's reconstruction. One OH in six gives no hydrogen bond. For this record DFT relaxed all but the 63 held atoms of the slab's 126 (Ti₃₆H₁₂O₇₈), in a periodic cell of 11.33 by 11.33 Å at 90° (1.28 nm²) that is 32.5 Å high.", "dft": "Plane-wave PAW DFT in our DFT code, with a cutoff of 540 eV (around which the plane waves fade out), a 2×2 mesh of k-points shifted from Γ by 0.5 and 0.5 of a step, Gaussian smearing of 0.01 eV and a dipole correction. Each gas is one molecule in a box, at the same cutoff. Structures were converged on r²SCAN+rVV10's own forces, to 0.03 eV/Å unless a doubt says otherwise, by our optimiser, in which a learned potential only chooses the next point. Each energy is then a single point with a search for lower electronic states, magnetic ones included. The values in HSE06-D3(BJ), rev-vdW-DF2, RPBE and ωB97M-V are such single points on r²SCAN+rVV10's structures, and not those methods' own minima or saddles. RPBE has no dispersion term, so can put a state that dispersion binds, as it does a large adsorbed molecule, far too high.", "search": "Paths were searched with the potential PET-MAD (PET-MAD-S 1.6, learned from r²SCAN without spin), with D3(BJ) added. From 26 choices of reacting atoms it relaxed 308 poses with the bonds half made, tried to climb from 49 of them to saddles, and drove the bonds from 30 other starts, and found 39 paths, repeats included. The choices were of these sorts: at an OH bonded to one Ti, with that group's own hydrogen; at an OH bonded to one Ti, with the proton of a neighbour, an OH bonded to one Ti; at an OH bonded to one Ti, with that group's own hydrogen, from a start that also touches an OH bonded to one Ti; at an OH bonded to one Ti, with that group's own hydrogen, from a start that also touches an O atom bonded to three Ti. A second learned potential made 172 further searches for saddles and relaxed 200 poses of the adsorbed gas. 5 of the lowest paths were then tried in DFT. A path, or another reaction altogether, may exist.", "warnings": "The optimiser's points go through the program's interface for dynamics, which can warn of a trajectory's energy whenever the search jumps to an unrelated structure. A real change of electronic state at a given structure shows against its single point, and is then listed as a doubt."}, "known_errors": ["This sort of step missed our check against measurements. Against 4 measured apparent activation energies, of silanes with silica's OH and of water with Al–CH₃, with zero-point terms added, r²SCAN+rVV10 was off by 0.27 eV on average (31% of their mean size), and too low in 2. On the same structures the error was 0.26 eV (30%) in HSE06-D3(BJ), 0.28 eV (33%) in rev-vdW-DF2, 0.48 eV (56%) in RPBE. Of 5 differences over 0.3 eV between those cases, r²SCAN+rVV10 had the right sign in 3, and was off by 0.45 eV (55%) on average. One reference was measured in supercritical CO₂, and one is our slope through two measured rates. No barrier of a metal precursor, or on a nitride, was checked. As a rough test of energies, one molecule's ligand exchanges in r²SCAN+rVV10 released this share of a whole cycle's measured heat, which includes the film's condensation: 72% for Al₂O₃.", "In 97 random steps of this kind, searched with one potential, a second search with twice the tries found a path more than 0.1 eV lower, or one with no barrier, in 16, where barriers averaged 0.9 eV. Three slower ones hadn't ended, and neither search can find a mechanism that wasn't among its routes.", "On our structures, mostly of non-metals, VASP's single points repeated 133 of r²SCAN+rVV10's barriers to 0.008 eV on average (1% of their mean size), and 159 reaction energies to 0.012 eV (1%). A finer k-mesh moved such values by under 0.01 eV on average (under 1%), and by 0.17 eV at most.", "Energies are electronic ones, extrapolated to no smearing, with no zero-point, thermal or entropy terms and no spin–orbit coupling. They hold for this slab and coverage, and the slab's size wasn't varied for this case."], "doubts": ["Some of these results are doubtful; see the notes after them."], "reacting_bonds": {"where_the_product's_search_began": "at an OH bonded to one Ti, with that group's own hydrogen", "bonds_to_form": ["H122–O132", "Ti127–O119"], "bonds_to_break": ["O119–H122"], "bonds_free_to_break_or_stay": ["Ti127–O132"]}, "outcome": "No path for this step was found, so the barrier is unknown. One search ended thus: “The search hadn't ended after 540 DFT calculations.” The product is the lowest that a separate search with the potential found, relaxed by DFT.", "values": [{"quantity": "barrier", "definition": "No path was found.", "eV": null}, {"quantity": "adsorption energy", "definition": "The energy of the adsorbed complex less that of the reactants apart. It's negative where the gas binds, before it reacts. Only places near the reacting sites were searched.", "eV": {"r²SCAN+rVV10": -1.33, "HSE06-D3(BJ)": -1.5, "rev-vdW-DF2": -1.17, "RPBE": 0.56, "ωB97M-V": -1.38}, "agreement": "The slab's 4 methods with dispersion agree on the sign, and span 0.33 eV, or 25% of r²SCAN+rVV10's value. RPBE, without dispersion, has the opposite sign to r²SCAN+rVV10."}, {"quantity": "reaction energy", "definition": "The energy of the products apart less that of the reactants apart. It's negative where the step releases energy.", "eV": {"r²SCAN+rVV10": -1.21, "HSE06-D3(BJ)": -1.35, "rev-vdW-DF2": -0.97, "RPBE": 0.39, "ωB97M-V": -1.2}, "agreement": "The slab's 4 methods with dispersion agree on the sign, and span 0.38 eV, or 31% of r²SCAN+rVV10's value. RPBE, without dispersion, has the opposite sign to r²SCAN+rVV10."}], "states": {"about": "All of these are r²SCAN+rVV10's, unless a key names another method. An atom's number is its place in the cell, and a bonded neighbour is any atom within about 1.3 times the sum of the covalent radii, which at a saddle can be a mere contact. Energies count from the surface before the step, with any arriving gas far away. Stiff vibrations are the harmonic ones above 1300 cm⁻¹, of the atoms around the reacting bonds alone. A slab's gap and edges are those of the whole thin slab at its k-points, surface states and underside included, so they aren't the material's own. Those points omit Γ, so they can overstate even the slab's gap, and serve only to compare states. Where a molecule has no bound empty level, its LUMO is a state of its box. The dipole is the whole cell's, and is positive where its positive end is on top.", "in_order": [{"state": "the surface before the step", "is": "a minimum", "lengths_Å": {"O119–H122": 0.99}, "stiff_vibrations_per_cm": [3105], "bonded_neighbours_Å": {"O119": "H122 0.99, Ti108 1.75", "H122": "O119 0.99"}, "bader_charges_e": {"O119": -1.13, "H122": 0.65}, "gap_eV": {"r²SCAN+rVV10": 3.1, "HSE06-D3(BJ)": 4.25}, "band_edges_from_the_vacuum_eV": {"r²SCAN+rVV10": {"highest_filled": -8.0, "lowest_empty": -4.9}, "HSE06-D3(BJ)": {"highest_filled": -8.79, "lowest_empty": -4.54}}, "dipole_e_Å": 0.01}, {"state": "the arriving gas", "is": "a molecule of TiC₁₆H₃₆O₄", "lengths_Å": {"Ti127–O132": 1.8}, "bonded_neighbours_Å": {"Ti127": "O132 1.80, O160 1.80, O146 1.80, O174 1.81", "O132": "C129 1.42, Ti127 1.80"}, "bader_charges_e": {"Ti127": 2.26, "O132": -1.17}, "homo_lumo_gap_eV": {"r²SCAN+rVV10": 4.66, "HSE06-D3(BJ)": 5.94}}, {"state": "the adsorbed complex", "is": "a minimum off the path, the lowest that was found with the gas whole, which may lie at another site", "energy_eV": -1.33, "lengths_Å": {"Ti127–O132": 1.84, "O132–H125": 1.72, "O174–H126": 1.84}, "stiff_vibrations_per_cm": [2949], "bonded_neighbours_Å": {"H125": "O118 0.99", "H126": "O123 0.98", "Ti127": "O146 1.78, O160 1.78, O132 1.84, O174 1.84", "O132": "C129 1.45, Ti127 1.84", "O174": "C171 1.45, Ti127 1.84"}, "bader_charges_e": {"H125": 0.65, "H126": 0.64, "Ti127": 2.26, "O132": -1.17, "O174": -1.15, "sum over the atoms from the gas": 0.07}, "gap_eV": {"r²SCAN+rVV10": 2.55, "HSE06-D3(BJ)": 3.66}, "dipole_e_Å": 0.97}, {"state": "the surface after the step", "is": "a minimum", "lengths_Å": {"Ti127–O119": 1.89}, "bonded_neighbours_Å": {"O119": "Ti108 1.74, Ti127 1.89", "Ti127": "O160 1.78, O146 1.79, O119 1.89, O174 1.90, O118 2.27"}, "bader_charges_e": {"O119": -1.1, "Ti127": 2.3}, "gap_eV": {"r²SCAN+rVV10": 2.05, "HSE06-D3(BJ)": 3.14}, "band_edges_from_the_vacuum_eV": {"r²SCAN+rVV10": {"highest_filled": -6.26, "lowest_empty": -4.21}, "HSE06-D3(BJ)": {"highest_filled": -7.03, "lowest_empty": -3.89}}, "dipole_e_Å": 0.5, "other_bonds_since_the_reactants": "O118–Ti127 formed"}, {"state": "the leaving gas", "is": "a molecule of C₄H₁₀O", "lengths_Å": {"H122–O132": 0.96}, "stiff_vibrations_per_cm": [1331, 3796], "bonded_neighbours_Å": {"H122": "O132 0.96", "O132": "H122 0.96, C129 1.44"}, "bader_charges_e": {"H122": 0.55, "O132": -1.11}, "homo_lumo_gap_eV": {"r²SCAN+rVV10": 6.23, "HSE06-D3(BJ)": 6.82}}]}, "structures": {"about": "Positions in Å of the reacting groups and the atoms that hold them, with the vacuum along +z. The slab is periodic in its plane, so two bonded atoms may be printed a cell apart. The minima and saddles are r²SCAN+rVV10's.", "the surface before the step": "Ti108 7.56 6.06 15.56; O118 7.22 2.50 16.91; O119 7.61 5.05 16.99; H122 7.55 4.05 17.04", "the surface after the step": "Ti108 7.57 6.03 15.58; O118 7.09 2.47 16.92; O119 7.75 5.02 16.99; Ti127 7.93 3.88 18.49; C142 4.14 3.42 20.15; C143 5.44 4.20 20.21; C144 6.04 4.13 21.61; C145 5.23 5.65 19.77; O146 6.35 3.58 19.28; H147 4.32 2.36 20.38; H148 3.43 3.82 20.88; H149 3.69 3.48 19.16; H150 6.14 3.09 21.93; H151 5.40 4.65 22.32; H152 7.02 4.60 21.62; H153 4.53 6.14 20.44; H154 6.17 6.19 19.79; H155 4.82 5.68 18.76; C156 10.87 5.64 20.21; C157 9.45 6.17 20.04; C158 9.40 7.29 19.01; C159 8.90 6.65 21.38; O160 8.63 5.11 19.58; H161 11.54 6.43 20.55; H162 10.88 4.83 20.94; H163 11.24 5.26 19.25; H164 8.37 7.64 18.88; H165 9.76 6.93 18.05; H166 10.03 8.13 19.32; H167 7.87 6.99 21.28; H168 8.93 5.84 22.12; H169 9.51 7.48 21.76; C170 8.78 1.87 20.89; C171 9.54 1.53 19.61; C172 9.07 0.19 19.05; C173 11.04 1.51 19.89; O174 9.27 2.55 18.62; H175 9.07 2.85 21.26; H176 7.70 1.87 20.70; H177 8.99 1.12 21.66; H178 9.26 -0.61 19.77; H179 9.61 -0.04 18.12; H180 8.00 0.22 18.83; H181 11.26 0.81 20.69; H182 11.38 2.50 20.19; H183 11.60 1.21 19.00"}, "notes_on_the_results": {"doubts": ["In the adsorbed complex the molecule comes within 2.2 Å of its periodic image, so the values are those of a crowded layer."]}, "run_times": ["search for the step's paths with the learned potential PET-MAD and D3(BJ), 2 runs (183 atoms): 12,686 to 13,144 s each on 16 vCPUs (AMD EPYC).", "first guesses at the step's saddles with the learned potential PET-MAD and D3(BJ), 2 runs (183 atoms): 873 to 1,433 s each on 16 vCPUs (AMD EPYC).", "searches for saddles and their ends with a learned potential, and not DFT, 6 runs (183 atoms): 18 to 454 s each on one shared H100.", "turning groups about their bonds, with no energies, 2 runs: 4 s each on 4 vCPUs (AMD EPYC, Intel Xeon).", "relaxations with a learned potential, and not DFT, 3 runs (168 to 183 atoms): 31 to 59 s each on one shared H100.", "checks of the proposed structures with the learned potential PET-MAD and D3(BJ), 3 runs (183 atoms): 184 to 783 s each on 8 vCPUs (AMD EPYC, Intel Xeon).", "r²SCAN+rVV10 relaxation in our DFT code, with the learned potential PET-MAD choosing the steps, 15 runs (126 to 183 atoms): 84 to 728 s each on 16 vCPUs (AMD EPYC, Intel Xeon).", "r²SCAN+rVV10 single point in our DFT code, with a search for lower electronic states, 15 runs (126 to 183 atoms): 267 to 1,220 s each on 16 vCPUs (AMD EPYC, AMD EPYC 9755, Intel Xeon, Intel Xeon 6975P-C, Intel Xeon Platinum 8259CL).", "r²SCAN+rVV10 relaxation of a molecule in our DFT code, with the learned potential PET-MAD choosing the steps (57 atoms): 153 s on 16 vCPUs (Intel Xeon).", "r²SCAN+rVV10 single point of a molecule in our DFT code, with a search for lower electronic states (57 atoms): 102 s on 16 vCPUs (Intel Xeon).", "r²SCAN+rVV10 search for saddles and their ends in our DFT code, with the learned potential PET-MAD choosing the steps, 2 runs (183 atoms): 26,554 to 40,142 s each on 16 vCPUs (AMD EPYC, Intel Xeon).", "search for the lowest product with the learned potential PET-MAD and D3(BJ) (183 atoms): 1,158 s on 16 vCPUs (AMD EPYC).", "r²SCAN+rVV10 relaxation of a molecule in our DFT code, with the learned potential PET-MAD choosing the steps, 2 runs (15 atoms): 31 to 55 s each on 8 vCPUs (AMD EPYC, Intel Xeon).", "r²SCAN+rVV10 single point of a molecule in our DFT code, with a search for lower electronic states, 2 runs (15 atoms): 39 to 47 s each on 8 vCPUs (AMD EPYC, Intel Xeon).", "rev-vdW-DF2 single point of a molecule in our DFT code, with a search for lower electronic states (57 atoms): 89 s on 16 vCPUs (Intel Xeon).", "RPBE single point of a molecule in our DFT code, with a search for lower electronic states (57 atoms): 21 s on 16 vCPUs (AMD EPYC).", "HSE06-D3(BJ) single point of a molecule in our DFT code, with a search for lower electronic states (57 atoms): 15 s on one H100.", "ωB97M-V single point of a molecule in our DFT code, with a search for lower electronic states (57 atoms): 43 s on one H100.", "rev-vdW-DF2 single point of a molecule in our DFT code, with a search for lower electronic states (15 atoms): 30 s on 8 vCPUs (AMD EPYC).", "RPBE single point of a molecule in our DFT code, with a search for lower electronic states (15 atoms): 24 s on 8 vCPUs (Intel Xeon).", "HSE06-D3(BJ) single point of a molecule in our DFT code, with a search for lower electronic states (15 atoms): 58 s on 8 vCPUs (Intel Xeon).", "ωB97M-V single point of a molecule in our DFT code, with a search for lower electronic states (15 atoms): 88 s on 8 vCPUs (AMD EPYC).", "rev-vdW-DF2 single point in our DFT code, with a search for lower electronic states, 4 runs (126 to 183 atoms): 136 to 611 s each on 16 vCPUs (AMD EPYC, Intel Xeon, Intel Xeon 6975P-C).", "RPBE single point in our DFT code, with a search for lower electronic states, 4 runs (126 to 183 atoms): 183 to 542 s each on 16 vCPUs (AMD EPYC, Intel Xeon Platinum 8259CL).", "HSE06-D3(BJ) single point in our DFT code, with a search for lower electronic states (126 atoms): 34 s on one H200.", "ωB97M-V single point in our DFT code, with a search for lower electronic states, 4 runs (126 to 183 atoms): 102 to 137 s each on one H100.", "HSE06-D3(BJ) single point in our DFT code, with a search for lower electronic states, 3 runs (168 to 183 atoms): 45 to 47 s each on one H100.", "r²SCAN+rVV10 force constants by finite differences in our DFT code, 5 runs (57 to 183 atoms): 616 to 3,218 s each on 16 vCPUs (Intel Xeon, Intel Xeon 6975P-C, Intel Xeon Platinum 8259CL).", "r²SCAN+rVV10 force constants by finite differences in our DFT code (15 atoms): 101 s on 8 vCPUs (AMD EPYC)."]}